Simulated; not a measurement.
{"property": "XPS core-level shifts at a defect", "host": "4H-SiC", "formula": "SiC", "space_group": "P6_3mc", "defect": "an interstitial C next to an interstitial C", "symbol": "C_i–C_i(0)", "charge": 0, "series": ["Core-level shifts of the host's atoms around native defects in 4H-SiC"], "method": "Every value is calculated by DFT, and not measured, in the plane-wave PAW program VASP 6.6.1. The cell has 160 sites, on a lattice from r²SCAN in our DFT code, with one mean-value k-point, a cutoff of 410 eV and the PAW files C and Si_GW. The start is the lowest state of this charge in an earlier search of many sites, shapes and spins, in r²SCAN and HSE06. Its relaxation is in the meta-GGA r²SCAN, as a closed shell. That state's bonds, charges and core levels are used to choose at most three atoms, within 5.5 Å of the defect. On that structure, r²SCAN, the screened hybrid HSE06 and the GGA PBEsol give each one's binding energy as the difference of two total energies (ΔSCF), without and with a whole core hole. Its electron leaves the cell, the valence electrons relax, and the atoms and the other core electrons are held. The hole has no spin, and there is no spin–orbit coupling. Such an energy holds a constant of the PAW file, so only its shift is given, from a reference in the same supercell. Our own code aligns each cell with the perfect one by its far atoms' core levels, and takes out the potential of a charged defect's images, as Kumagai and Oba's point charges (Phys. Rev. B 89, 195205) in the crystal's calculated static permittivity. Bader charges are from critic2, with the smooth valence density summed in the whole density's basins, so they can differ from all-electron ones. The warm-ups start from neutral atoms' density, which in a charged cell draws a harmless warning from VASP's mixer (BRMIX).", "definitions": "A positive shift is to a higher binding energy. It's that between two peaks of one sample, with one Fermi level, in the limit of few defects. A defect that moves the Fermi level also moves all the peaks together, which isn't counted. A charged defect's own potential is counted, with no screening by free carriers or by a nearby defect of the other sign. The initial-state part is from the Kohn–Sham core level in the ground state, and the screening part is the rest, which is negative where the electrons screen the hole better than at the reference. The final state is the one that an SCF with a closed shell reached, and there are no satellites, widths or intensities. Few atoms lie beside a dilute defect, so a shift doesn't show that its peak could be seen. A small v is a vacancy.", "lab_check": "This method missed its lab check, whose mark was a mean miss of 25%. On 36 shifts of a host's atom with one or two known bonds changed, r²SCAN's mean miss was 0.63 eV, or 56% of the measured shifts' mean size (59% in HSE06 and 52% in PBEsol). Of the 34 that were measured at 0.3 eV or more, it gave 33 the right sign and 1 almost no shift, but it gave the smaller shift of Si–H in silicon the wrong sign. All are lines of O, C, Si, Ge or As, so no metal's line was checked, and none was measured at a lone defect in a bulk crystal. They are of the same bond at a surface, at an interface or in a film, where its strain, screening and charge differ. Our shift was too large in 13 of the 14 where our defect was charged (mostly O–H), and too small in 15 of the 22 where it was neutral. On 6 shifts between two forms of a guest, mostly in heavily doped or implanted samples, r²SCAN's mean miss was 2.55 eV (89%), with every sign right. Most of that miss is from two shifts in SiO₂ between forms of opposite charge, which it made about 2.5 times too large.", "known_error": "In our tests in r²SCAN, a cell about twice as large moved 35 shifts at 16 charged defects by a mean 0.02 eV (1.5% of their mean size) and at most 0.08, and 12 shifts at 6 neutral ones by a mean 0.04 eV (6%) and at most 0.15, at a deep defect in silicon. A cutoff of 600 eV with harder PAW files for the light elements moved 20 shifts by a mean 0.01 eV (0.7%). Like atoms' core levels in the perfect cells differ by up to 0.04 eV, and mostly by under 0.01, so a shift of under 0.1 eV means little. Searching 61 defects again, with three times the random moves, found a lower state at 7 of their 183 stable charges (4%).", "notes": ["In our tests on a few gas molecules, the frozen core of this PAW file for Si made Si 2p shifts about 10% larger than all-electron ΔSCF's in PySCF with bonds to F or Cl, and about 20% with bonds to O."], "lines": [{"line": "C 1s", "atom": "C2", "which": "part of the defect itself, on no site of C's own or sharing one", "neighbours_in_r²SCAN": "2 C at 1.35 to 1.45 Å and 2 Si at 1.75 to 2.16 Å", "Bader_charge_in_r²SCAN_e": -0.81, "against": "the mean line of C's sites in the perfect crystal", "shift_eV": {"r²SCAN": 0.25, "HSE06": 0.24, "PBEsol": 0.22}, "agreement_between_methods": "The three methods agree on the sign. They span 0.03 eV, or 13% of their mean size.", "parts_in_r²SCAN_eV": {"initial_state": 0.28, "screening": -0.03}, "alignment_and_images_included_in_r²SCAN_eV": 0.09, "reference_sites_in_r²SCAN": [{"share": 0.5, "neighbours": "4 Si at 1.88 to 1.90 Å", "Bader_charge_e": -2.73, "shift_from_the_mean_eV": -0.03}, {"share": 0.5, "neighbours": "4 Si at 1.89 Å", "Bader_charge_e": -2.73, "shift_from_the_mean_eV": 0.03}]}, {"line": "Si 2p", "atom": "Si5", "which": "the Si whose bonds the defect changes most, or one of several such, which is on or near a site of its own, 1.7 Å from the nearest part of the defect", "neighbours_in_r²SCAN": "5 C at 1.71 to 2.16 Å", "Bader_charge_in_r²SCAN_e": 2.78, "against": "the line of Si on the same kind of site in the perfect crystal", "shift_eV": {"r²SCAN": -0.88, "HSE06": -0.9, "PBEsol": -0.84}, "shift_from_the_mean_line_of_all_its_sites_eV": {"r²SCAN": -0.87, "HSE06": -0.88, "PBEsol": -0.82}, "agreement_between_methods": "The three methods agree on the sign. They span 0.06 eV, or 7% of their mean size.", "parts_in_r²SCAN_eV": {"initial_state": -0.91, "screening": 0.03}, "alignment_and_images_included_in_r²SCAN_eV": 0.09, "reference_sites_in_r²SCAN": [{"share": 0.5, "neighbours": "4 C at 1.88 to 1.89 Å", "Bader_charge_e": 2.74, "shift_from_the_mean_eV": -0.02}, {"is_this_atom's": true, "share": 0.5, "neighbours": "4 C at 1.89 to 1.90 Å", "Bader_charge_e": 2.73, "shift_from_the_mean_eV": 0.02}]}, {"line": "C 1s", "atom": "C4", "which": "of the C at and around the defect, the one with the largest initial-state shift, which is bonded to the defect's own C", "neighbours_in_r²SCAN": "1 C at 1.45 Å and 3 Si at 1.82 to 1.86 Å", "Bader_charge_in_r²SCAN_e": -1.98, "against": "the line of C on the same kind of site in the perfect crystal", "shift_eV": {"r²SCAN": -0.44, "HSE06": -0.46, "PBEsol": -0.4}, "shift_from_the_mean_line_of_all_its_sites_eV": {"r²SCAN": -0.46, "HSE06": -0.49, "PBEsol": -0.42}, "agreement_between_methods": "The three methods agree on the sign. They span 0.06 eV, or 14% of their mean size.", "parts_in_r²SCAN_eV": {"initial_state": -0.56, "screening": 0.12}, "alignment_and_images_included_in_r²SCAN_eV": 0.09, "reference_sites_in_r²SCAN": [{"is_this_atom's": true, "share": 0.5, "neighbours": "4 Si at 1.88 to 1.90 Å", "Bader_charge_e": -2.73, "shift_from_the_mean_eV": -0.03}, {"share": 0.5, "neighbours": "4 Si at 1.89 Å", "Bader_charge_e": -2.73, "shift_from_the_mean_eV": 0.03}]}], "structure_in_r²SCAN": {"shape": "One C lies between the sites, with 2 C at 1.35 to 1.43 Å and 1 Si at 1.71 Å. One C lies 0.90 Å from a 4-fold site of C, with 2 C at 1.35 to 1.45 Å and 2 Si at 1.75 to 2.16 Å. Those two atoms are 1.35 Å apart. Of the host's other atoms, these have drawn apart: Si–C from 1.88 to 2.88 Å and C–Si from 1.89 to 2.93 Å. The site of C that holds C and C is of kind 1 of 2, which has 4 Si at 1.88 to 1.90 Å in the perfect crystal.", "largest_force_eV_per_Å": 0.03, "triplet_above_the_closed_shell_at_this_structure_and_k_point_eV": 2.44, "nearest_and_most_shifted_atoms": {"columns": "atom, x, y and z (Å from the defect's middle), Bader charge (e), and initial-state shift (eV; C 1s and Si 2p) from its own site in the perfect crystal, or for one of the defect's own atoms from its reference", "rows": ["C1 0.087 0.050 -0.670 -0.86 -0.20", "C2 -0.086 -0.050 0.670 -0.81 +0.28", "C3 1.099 0.638 -1.485 -1.95 -0.20", "C4 -1.311 -0.754 0.984 -1.98 -0.56", "Si5 -1.388 -0.797 -0.879 +2.78 -0.91", "Si6 1.090 0.632 1.773 +2.74 -0.55", "Si7 2.461 -0.404 -0.804 +2.75 -0.12", "Si8 0.873 2.337 -0.805 +2.75 -0.13", "C9 0.869 2.360 1.088 -2.73 -0.16", "C10 2.479 -0.418 1.091 -2.73 -0.16", "Si11 -0.898 -2.358 1.731 +2.75 -0.24", "Si12 -2.494 0.404 1.732 +2.75 -0.23", "Si13 0.812 0.471 -3.332 +2.73 -0.05", "C14 -0.911 -2.426 -1.519 -2.78 -0.27", "C15 -2.562 0.427 -1.521 -2.78 -0.27", "C16 0.792 0.458 3.602 -2.75 +0.23"]}, "primitive_cell_Å": ["3.0779 0.0000 0.0000", "-1.5390 2.6655 0.0000", "0.0000 0.0000 10.0772"], "supercell_matrix": [[0, 4, 0], [2, -1, -1], [-5, -2, 0]], "nearest_image_Å": 12.3}, "run_times": ["r²SCAN relaxation in VASP, with core levels and a triplet's single point (162 atoms): 347 s on 16 vCPUs (Intel Xeon).", "r²SCAN relaxation of the perfect cell in VASP, with core levels and Bader charges (160 atoms): 369 s on 16 vCPUs (AMD EPYC).", "r²SCAN single point in VASP, and its Bader charges in critic2, 2 runs (160 to 162 atoms): 178 to 228 s each on 16 vCPUs (AMD EPYC).", "r²SCAN single points without a core hole and with each, in VASP, from a semilocal warm-up, 3 runs (160 to 162 atoms): 379 to 756 s each on 16 vCPUs (AMD EPYC).", "HSE06 single point without a core hole, in VASP, from a semilocal warm-up, 2 runs (160 to 162 atoms): 534 to 651 s each on 16 vCPUs (AMD EPYC).", "HSE06 single point with a core hole, in VASP, from a semilocal warm-up, 7 runs (160 to 162 atoms): 397 to 755 s each on 16 vCPUs (AMD EPYC, Intel Xeon).", "PBEsol single points without a core hole and with each, in VASP, from a semilocal warm-up, 3 runs (160 to 162 atoms): 191 to 283 s each on 16 vCPUs (AMD EPYC).", "PBEsol single point without a core hole, in VASP, from a semilocal warm-up (160 atoms): 72 s on 16 vCPUs (AMD EPYC)."]}